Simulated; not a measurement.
{"formula": "HfTaN", "space_group": "P3m1", "property": "relaxed structure and formation energy", "method": {"name": "r²SCAN", "program": "dft", "known_error": "On compounds other than oxides and halides in our tests, it missed measured formation enthalpies by 0.06 eV per atom and volumes by 1.6% on average. Its competing phases and elements may have used any of our builds. Put on one zero, their energies agreed within 0.13 meV per atom in nine of ten, but about one magnetic run in fifty ended in another state."}, "notes": ["A learned potential took the relaxation's first steps, and DFT finished it. No distortion of lower symmetry was looked for, except any that an order of spins or orbitals brings, so the crystal may be unstable against one.", "The values with spin–orbit coupling rest on a further run, with no atom moved. All the others leave it out.", "The hull is built from a list of measured and predicted phases of these elements, in the same method. Most of those were relaxed by a learned potential and then loosely by DFT, which in a few left the potential's cell as it was.", "In our tests the cohesive energies of 22 transition metals missed by 0.4 eV per atom on average, and a compound carries its elements' errors in proportion.", "The states at the Fermi level are averaged over about 0.1 eV.", "The formation energy is relative to hcp Hf, bcc Ta and N₂ molecules."], "values": {"formation_energy_eV_per_atom": -1.204, "energy_above_hull_meV_per_atom": 78, "cohesive_energy_eV_per_atom": 7.57, "band_gap_eV": 0.0, "states_at_fermi_level_per_eV_per_atom": 0.2, "unenhanced_sommerfeld_coefficient_mJ_per_K2_per_mol_of_atoms": 0.48, "density_g_per_cm3": 14.5, "volume_Å3_per_atom": 14.26, "magnetic_order": "none", "formation_energy_with_spin_orbit_eV_per_atom": -1.21, "band_gap_with_spin_orbit_eV": 0.0, "states_at_fermi_level_with_spin_orbit_per_eV_per_atom": 0.18, "dimensions_of_bonding": 3, "is_polar": true, "nearest_neighbours_Å": {"Ta–N": 2.2, "Hf–N": 2.23}, "neighbours": {"Hf": "3 N at 2.23 Å, 6 Ta (3 at 3.05 and 3 at 3.13 Å) and 6 Hf at 3.14 Å", "Ta": "3 N at 2.20 Å, 6 Hf (3 at 3.05 and 3 at 3.13 Å) and 6 Ta at 3.14 Å", "N": "3 Ta at 2.20 Å and 3 Hf at 2.23 Å [NTa₃Hf₃ octahedron]"}, "lowest_mixture_of_other_formulas": [{"formula": "HfN", "space_group": "P6_3/mmc", "share_of_atoms": 0.667, "formation_energy_eV_per_atom": -1.918, "structure_is_from": "OQMD"}, {"formula": "Ta", "space_group": "P-42_1m", "share_of_atoms": 0.333, "formation_energy_eV_per_atom": -0.01, "lies_below_the_elements_reference": true, "structure_is_from": "the Materials Project"}], "energy_above_that_mixture_meV_per_atom": 78}, "structure": {"cell": {"a": 3.139, "c": 5.014}, "sites": [["Hf", "1a", 0, 0, 0], ["Ta", "1b", "1/3", "2/3", 0.4901], ["N", "1c", "2/3", "1/3", 0.7397]], "relaxed_in": "r²SCAN", "before_relaxation": {"source": "a calculated one from the Alexandria database", "space_group": "P3m1", "cell": {"a": 3.156, "c": 5.031}, "sites": [["Hf", "1a", 0, 0, 0], ["Ta", "1b", "1/3", "2/3", 0.4918], ["N", "1c", "2/3", "1/3", 0.7407]]}}, "notes_on_the_results": {"notes": ["Through its 3 N, Hf shares edges with 3 Ta, and corners with 6 Hf (Hf–N–Hf 89°) and 3 Ta. Through its 3 N, Ta shares edges with 3 Hf, and corners with 3 Hf and 6 Ta (Ta–N–Ta 91°).", "Another structure of this formula, one from Alexandria in space group P4/nmm, lies 31 meV per atom below the crystal. That structure has a formation energy of −1.234 eV per atom and 14.1 Å³ per atom, and is listed with 6 atoms in its primitive cell. On its own mesh of k-points, that structure's gap is zero in r²SCAN.", "The HfN in the mixture lies 39 meV per atom below a measured form, which is in space group Fm-3m (COD 1539063).", "No lower state came from starting with parallel spins.", "Its electrons could fill whole bands, but these overlap the next by at least 1.08 eV."]}, "run_times": {"relaxation_and_ground_state": ["The learned potential PET-MAD, first guess at the structure, which DFT may not use (3 atoms): 12 s on 4 vCPUs (AMD EPYC).", "r²SCAN single point, 4 runs (3 atoms): from 6 s (847 k-points, light settings) to 9 s (847 k-points, spin-polarised, light settings) on 4 vCPUs (AMD EPYC), summing to 28 s.", "r²SCAN relaxation (3 atoms, 1,125 k-points, 6 steps): 12 s on 4 vCPUs (AMD EPYC).", "r²SCAN relaxation (3 atoms, 5,616 k-points, 5 steps): 12 s on 16 vCPUs (AMD EPYC).", "r²SCAN single point with band energies (3 atoms, 1,176 k-points, bands at 540 k-points): 14 s on 4 vCPUs (AMD EPYC).", "r²SCAN single point with density of states (3 atoms, 3,600 k-points): 21 s on 4 vCPUs (AMD EPYC).", "r²SCAN+SOC single point with density of states (3 atoms, 3,600 k-points): 16 s on 16 vCPUs (AMD EPYC).", "Together these used 13 vCPU-minutes."]}}